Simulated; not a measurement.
{"formula": "Ba2MgUO6", "space_group": "Fm-3m", "property": "vacancy", "of": {"defect": "Mg vacancy", "charge": 0}, "method": {"name": "r²SCAN supercell, relaxed in a fixed cell", "program": "dft", "known_error": "In 25 pure metals the vacancy's energy was 0.3 eV from the measured one on average and up to 1.1 eV off, and five vacancies other than O's in compounds with a gap were 0.2 to 1.1 eV too low; no alloy or metallic compound was checked, and of magnetic compounds only two oxides, whose O vacancies were 0.3 and 0.9 eV too high."}, "notes": ["It is in a supercell of 60 atoms that repeats every 10.3 Å.", "In the compound the chemical potential of Mg is at most its element's, and wherever it is lower, the vacancy costs less by as much.", "Only the neutral defect was calculated, though in a crystal with a gap a charged one may cost less.", "The values leave out spin–orbit coupling.", "The remaining notes are on the crystal's structure and ground state.", "Where empty 5f levels set the gap, that in r²SCAN can be far narrower than a hybrid functional's, and we haven't tested it against measurement.", "With spin–orbit coupling a gap in r²SCAN is usually too narrow, so it needn't be nearer the real one than the gap without."], "caution": "Some of these results are doubtful; see the notes after them.", "structure": {"cell": {"a": 8.391}, "sites": [["Ba", "8c", 0.25, 0.25, 0.25], ["Mg", "4a", 0, 0, 0], ["U", "4b", 0.5, 0.5, 0.5], ["O", "24e", 0.2518, 0, 0]], "relaxed_in": "r²SCAN", "starting_structure": "a calculated one from the Materials Project"}, "values": {"formation_energy_with_its_atom_put_in_its_element_eV": 8.94, "the_same_with_no_atom_moved_eV": 10.05, "element_as": "hcp Mg (space group P6_3/mmc)", "change_of_net_moment_muB": 2.0}, "ground_state": {"method": "r²SCAN", "program": "dft", "energy_above_hull_meV_per_atom": 0, "magnetic_order": "none"}, "notes_on_the_results": {"notes": ["Relaxing moves the nearest atoms: 6 O by 0.16 Å outwards.", "The crystal's gap in r²SCAN is 2.31 eV, and the vacancy leaves 2.0 empty states about 0.1 eV above the valence band.", "Many real oxides, nitrides and halides trap a hole on one or two anions beside a cation's vacancy, and a functional without exact exchange tends to spread it. So such a vacancy's empty levels may lie much deeper in the gap, and nothing here shows that it is a shallow acceptor.", "One Ba lies 7.0 Å away, about as far as the supercell reaches, yet its bond to one O, which is 4.7 Å from the defect, goes from 2.97 to 2.81 Å. So the distortion may be that of the defect and its copies together, and a lone one's may differ. A learned potential (PET-OMat) gave DFT its first guess, and found no other low minimum by pushing the atoms around this vacancy. A further starting structure for DFT had a new bond between two of the vacancy's anions. That gave no clearly lower form. Also relaxed: the same site from a starting structure with bonded anions, 0.39 eV higher (its largest move is O's 0.84 Å and its shortest new contact is O–O at 1.46 Å)."]}, "run_times": {"this_property": ["The learned potential PET-OMat, relaxations of a supercell with a vacancy (59 atoms, 1 defect position): 28 s on 16 vCPUs (AMD EPYC).", "r²SCAN relaxation in a fixed cell, 4 runs (8 k-points): from 20 s (59 atoms, 7 steps) to 40 s (59 atoms, 9 steps) on 16 vCPUs (AMD EPYC), summing to 1.9 min.", "r²SCAN single point, 8 runs (59 atoms, spin-polarised): from 19 s (8 k-points) to 42 s (3×3×3 k-mesh) on 16 vCPUs (AMD EPYC), summing to 4.3 min.", "r²SCAN single point, 2 runs (10 atoms): 10 s (48 k-points) and 13 s (162 k-points) on 4 vCPUs (Intel Xeon).", "Together these used 1.8 vCPU-hours.", "Its runs, timed or not, include those on the perfect crystal, but not any shared ones behind its element's energy."]}}